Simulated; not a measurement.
{"formula": "HgTe", "space_group": "P3_221", "property": "dielectric response", "method": {"name": "r²SCAN perturbation theory for the field, and r²SCAN+rVV10 finite displacements for the vibrations, at 0 K", "program": "dft", "known_error": "In our tests against measurements, in r²SCAN, electronic permittivities of main-group and closed-shell compounds were typically 4% too high (65 crystals), and static ones from 20 to 40 were 16% off (20, mostly measured at room temperature)."}, "notes": ["In our tests on crystals that have gaps under 1.5 eV and no Pb or Bi, the electronic permittivity was up to 40% off.", "The indices and the reflectance, at normal incidence, hold well below the gap and above the vibrations, and the polarisability is by Clausius and Mossotti's relation. A single permittivity is a mean over directions, and the single index and the reflectance follow from the mean electronic permittivity. The principal indices are listed lowest first, and the birefringence is their spread.", "Tensors have x along a and y in the plane of a and b, and a Born tensor is that of the atom at its site's listed position, with a row for each direction of the field.", "The listed frequencies are harmonic, at Γ and transverse, with each degenerate set given once. Stability away from Γ wasn't calculated.", "The static permittivity is for a cell that keeps its shape, so it leaves out any part from a piezoelectric strain.", "The values leave out spin–orbit coupling.", "The remaining notes are on the crystal's structure and ground state.", "Without spin–orbit coupling, a narrow gap in r²SCAN+rVV10 of a compound of Sb, Te, Hg or Tl can be too wide as well as too narrow."], "structure": {"cell": {"a": 4.558, "c": 10.285}, "sites": [["Hg", "3a", 0.3372, 0, "2/3"], ["Te", "3b", 0.4695, 0, "1/6"]], "relaxed_in": "r²SCAN+rVV10", "starting_structure": "a calculated one from the Materials Project"}, "values": {"static_permittivity": 32.8, "electronic_permittivity": 14.6, "ionic_permittivity": 18.2, "refractive_index": 3.82, "principal_refractive_indices": [3.633, 3.633, 4.181], "birefringence": 0.548, "reflectance_below_the_gap": 0.343, "electronic_polarisability_Å3_per_formula_unit": 12.1, "static_permittivity_tensor": [[28.3, 0, 0], [0, 28.3, 0], [0, 0, 41.9]], "electronic_permittivity_tensor": [[13.2, 0, 0], [0, 13.2, 0], [0, 0, 17.5]], "born_charges_e": [{"site": "Hg", "mean": 2.5, "tensor": [[1.94, 0, 0], [0, 2.9, 0.3], [0, -0.21, 2.67]]}, {"site": "Te", "mean": -2.5, "tensor": [[-1.78, 0, 0], [0, -3.06, 0.7], [0, 1.06, -2.67]]}], "infrared_active_frequencies_cm-1": [23, 32, 58, 66, 69, 121, 165, 172], "permittivity_that_each_adds": [3.89, 2.69, 3.54, 4.0, 3.32, 0.11, 0.41, 0.24], "other_optical_frequencies_cm-1": [31, 103], "highest_polar_longitudinal_frequency_cm-1": 176}, "measured": ["Measured on HgTe (phase not stated): electronic permittivity 15.2 (77 K, reflectance).", "Measured on HgTe (F-43m): electronic permittivity 14.4.", "Measured on HgTe (zinc blende, F-43m): highest zone-centre phonon 116 cm⁻¹ (film, 1.5 K, resonant Raman scattering).", "Measured on HgTe (F-43m): refractive index 3.7.", "Measured on HgTe (zincblende, F-43m): static permittivity 21 (300 K).", "Measured on HgTe (F-43m): static permittivity 20 (300 K).", "Measured on HgTe (zincblende, F-43m): static permittivity 20.", "Measured on HgTe (zincblende, F-43m): zone-centre LO phonon 137 cm⁻¹ (298 K).", "Measured on HgTe (F-43m): zone-centre LO phonon 4.17 THz.", "Measured on HgTe (zincblende, F-43m): zone-centre LO phonon 17.1 meV (4 K)."], "ground_state": {"method": "r²SCAN+rVV10", "program": "dft", "energy_above_hull_meV_per_atom": 9, "magnetic_order": "none"}, "notes_on_the_results": {"notes": ["Of the 18.2 that the ions add to the mean permittivity, 4.00 comes from the vibration at 66 cm⁻¹ (kinetic energy 86% Te and 14% Hg), 3.89 from that at 23 cm⁻¹ (78% Hg and 22% Te) and 3.54 from that at 58 cm⁻¹ (84% Hg and 16% Te). The polar vibrations' mean frequency, weighted by what each adds and taken over inverse squares, is 38 cm⁻¹.", "The lowest optical vibration's kinetic energy is 78% Hg and 22% Te, and the highest one's 53% Te and 47% Hg.", "The remaining notes are on the crystal's structure and ground state.", "The crystal lies 9 meV per atom above another structure of this formula, a measured one (COD 1537778) in space group F-43m."]}, "run_times": {"this_property": ["r²SCAN+rVV10 finite-difference Γ-point phonons with their ground state (6 atoms, 144 k-points): 5.1 min on 16 vCPUs (AMD EPYC).", "r²SCAN DFPT permittivity and Born charges with their ground state (6 atoms, 144 k-points, 1,600-point k-mesh for the field's response in a reduced basis): 14 min on 16 vCPUs (Intel Xeon).", "Together these used 5.0 vCPU-hours."]}}